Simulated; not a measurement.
{"film": "amorphous In–Ga–Zn oxide (In:Ga:Zn = 2:3:1)", "defect": "an oxygen vacancy", "method": "Plane-wave PAW DFT in VASP 6.6.1, with the potentials In_d, Ga_d_GW, Zn, O and H, at 450 eV, in a periodic amorphous cell of about 72 metal atoms, made self-consistent at the one k-point (¼, ¼, ¼). Each run begins with a rough one in PBEsol, which in a charged cell gives a BRMIX warning, as it starts from neutral atoms. Every run is a single point at a structure that r²SCAN relaxed in our DFT code, in a cell that a learned potential had quenched. A defect's structure is a minimum from a search about one site. It needn't be the lowest there, nor its charge the stable one. The cell has one defect for about 100 O, and a uniform background cancels any charge. Its O are matched to the perfect film's by the least movement, which also names any vacant site, and a distance from the defect is from the nearest of that site and its H. r²SCAN and LAK are meta-GGAs, and HSE06 is a screened hybrid. A hyperfine coupling, as ESR or ENDOR sees it, is between the cell's one unpaired electron and a nucleus, with the atoms at rest, scalar relativity and no spin–orbit coupling. It has an isotropic (Fermi contact) part and a dipolar one, and its principal values include both. The core's polarisation is included for O, and left out for the metals. The nuclear g-factors are 5.586 for ¹H, −0.758 for ¹⁷O, 1.231 for ¹¹⁵In, 1.344 for ⁶⁹Ga and 0.350 for ⁶⁷Zn, from PySCF's table. An atom's spin is that within its own sphere, so the atoms' spins add up to less than one, and H's small sphere holds only about 37% of a neutral H atom's. The spread is the share of the atoms over which the spin lies, by the participation ratio of their spins' sizes. The pattern's standard deviation is that in field of all the ESR lines together, resolved splittings included, from the couplings of all the cell's In, Ga and H, taken as those isotopes, over all directions, at a g of 2 and in a much greater field. It isn't one line's width, and where one nucleus gives most of it, ESR may see separate lines. In, Ga and Zn count as bonded to O within 2.65, 2.35 and 2.5 Å, and to H within 2.45, 2.2 and 2.25, and H to O within 1.3.", "film's_making": "The film is modelled by 8 cubic, periodic and stoichiometric cells of 174 atoms, with no surface and no hydrogen of their own. A learned potential cooled each from a melt, at 10 K/ps from 1,900 to 700 K, at no pressure. r²SCAN relaxed the cells to zero pressure, though a cube keeps a shear stress of about 1 GPa, and aged them: it put a vacancy (neutral, and +2) or a proton at each O, or a hydride beside each metal atom, relaxed, undid that and relaxed again, and kept any form that was over 0.04 eV lower with no O–O or metal–metal bond. A wider search can still find lower ones. A sputtered or ALD film isn't made so, and its structure may differ.", "known_errors": "Such a form is almost never the stable one, and many sites have none. Of about 2,100, 99% lay over the mean of the two neighbouring charges in HSE06, and a neutral H atom by 1.7 to 3.2 eV. In eight small radicals in r²SCAN, each element's largest principal values were on average within 3% of those of PySCF with all electrons. In another, whose spin lies in a p orbital of O, r²SCAN's isotropic part there was 50% too large, and HSE06's 4%. At a Zn with spin in its d shell, the core's term that is left out can exceed the isotropic coupling. In six defects' cells in r²SCAN, four k-points moved the largest isotropic coupling by at most 3%, though in three the gap closed, so a larger cell, which wasn't tried, might not hold the electron so. LAK's and HSE06's values are at r²SCAN's structure, and would differ at their own. No second code has repeated a film.", "lab_check": "Against the largest principal values at ten nuclei, of interstitial Zn in ZnSe, H in CaF₂, muonium in MgO and the radicals ZnH, GaO and InO, HSE06's median miss was 5%, with eight within 30%, which passes our bars of 15% and three quarters. r²SCAN's was 5%, and LAK's 6%. But the only Ga and In among them, in GaO and InO, were 46 and 68% too small in HSE06, 30 and 44% in r²SCAN, and 10 and 12% in LAK. We found no measured coupling of a vacancy, or in a film.", "series": "Hyperfine couplings: oxygen vacancies in amorphous In–Ga–Zn oxide (In:Ga:Zn = 2:3:1)", "cell": {"name": "cell 8, site 117, from a later search", "atoms_with_no_defect": "In24 Ga36 Zn12 O102", "side_Å": 12.92, "film's_density_g/cm³": 5.81}, "charge": "+1", "metals_about_the_vacant_site_in_the_perfect_film": "In2Ga2", "atoms_within_4_Å_of_the_defect_or_described_below,_by_their_numbers_in_this_cell,_xyz_in_Å": "the vacant site: 0.00 0.00 0.00; In 14: 1.50 0.61 1.20; In 6: -0.49 -2.31 -0.13; Ga 36: -1.47 1.80 0.77; O 116: 0.17 -1.55 -1.97; O 161: -0.35 1.17 -2.39; Ga 57: 1.17 -0.02 -2.48; O 80: -2.11 0.32 1.84; O 141: 2.33 0.89 -1.34; O 171: 0.77 -0.77 2.75; O 96: -0.18 2.22 1.96; Zn 69: -1.65 -0.35 -2.56; O 72: -2.43 -1.55 -1.11; Ga 29: -1.06 -0.79 2.91; O 159: -1.29 -2.40 1.80; O 79: -1.08 3.18 -0.45; O 138: -2.98 1.60 -0.30; O 155: 2.00 2.67 0.80; O 162: 1.37 -3.04 0.82; O 121: 3.21 -0.63 1.16; In 23: -1.98 2.60 -2.23; Ga 35: 2.83 2.68 -0.85; In 2: 1.54 0.04 4.65; In 17: 4.21 0.23 -2.36", "about_this_form": ["In r²SCAN this form's highest filled level lies over the conduction edge or within 0.6 eV of it, so in a larger cell the band may take its electrons."], "electrons": "one more than O²⁻, OH⁻, H⁻ and H₂ need", "spin's_spread": {"r²SCAN": 0.062, "LAK": 0.054, "HSE06": 0.045}, "atom_with_the_most_spin_in_its_sphere": {"r²SCAN": "In 14", "LAK": "In 14", "HSE06": "In 14"}, "nuclei,_which_are_any_H_and_the_atoms_with_the_most_spin_or_contact_density": [{"nucleus": "¹¹⁵In of atom 14", "neighbours": "O at 2.12, 2.16, 2.20, 2.27 and 2.45 Å; nearest metal Ga at 3.15 Å", "from_the_defect_Å": 2.01, "in_the_perfect_film": "O at 2.12, 2.13, 2.19, 2.21, 2.22, 2.47 and 2.52 Å; nearest metal Ga at 3.02 Å", "moved_from_there_Å": 0.14, "spin_in_s,_p_and_d": {"r²SCAN": "0.100 0.061 0.005", "LAK": "0.109 0.069 0.003", "HSE06": "0.120 0.063 0.007"}, "isotropic_coupling_MHz": {"r²SCAN": 3098, "LAK": 3102, "HSE06": 3395}, "principal_values_MHz": {"r²SCAN": [3032, 3036, 3226], "LAK": [3029, 3033, 3245], "HSE06": [3323, 3326, 3535]}}, {"nucleus": "¹⁷O of atom 96", "neighbours_(and_how_many_O_each_metal_has)": "Ga at 1.81 Å (4 O), Ga at 1.84 Å (4 O), In at 2.45 Å (5 O)", "from_the_defect_Å": 2.97, "in_the_perfect_film": "Ga at 1.82 Å (4 O), Ga at 1.86 Å (5 O), In at 2.52 Å (7 O), In at 2.59 Å (6 O)", "moved_from_there_Å": 0.07, "spin_in_s,_p_and_d": {"r²SCAN": "0.006 0.035 0.000", "LAK": "0.006 0.039 0.000", "HSE06": "0.006 0.036 0.000"}, "isotropic_coupling_MHz": {"r²SCAN": -50.3, "LAK": -52.6, "HSE06": -53.5}, "principal_values_MHz": {"r²SCAN": [-42.9, -43.2, -64.9], "LAK": [-45.1, -45.3, -67.3], "HSE06": [-45.7, -46.1, -68.8]}}, {"nucleus": "¹⁷O of atom 171", "neighbours_(and_how_many_O_each_metal_has)": "Ga at 1.84 Å (5 O), Zn at 2.00 Å (5 O), In at 2.20 Å (5 O), In at 2.20 Å (6 O)", "from_the_defect_Å": 2.96, "in_the_perfect_film": "Ga at 1.83 Å (5 O), Zn at 1.96 Å (5 O), In at 2.18 Å (6 O), In at 2.22 Å (7 O)", "moved_from_there_Å": 0.08, "spin_in_s,_p_and_d": {"r²SCAN": "0.006 0.034 0.000", "LAK": "0.006 0.038 0.000", "HSE06": "0.007 0.035 0.000"}, "isotropic_coupling_MHz": {"r²SCAN": -52.2, "LAK": -54.0, "HSE06": -57.5}, "principal_values_MHz": {"r²SCAN": [-45.2, -45.4, -65.9], "LAK": [-46.8, -46.9, -68.3], "HSE06": [-50.1, -50.1, -72.2]}}, {"nucleus": "¹¹⁵In of atom 6", "neighbours": "O at 2.09, 2.10, 2.12, 2.21 and 2.31 Å; nearest metal Ga at 3.13 Å", "from_the_defect_Å": 2.37, "in_the_perfect_film": "O at 2.09, 2.09, 2.22, 2.22, 2.30 and 2.30 Å; nearest metal Ga at 3.20 Å", "moved_from_there_Å": 0.14, "spin_in_s,_p_and_d": {"r²SCAN": "0.014 0.009 0.004", "LAK": "0.012 0.008 0.005", "HSE06": "0.015 0.010 0.005"}, "isotropic_coupling_MHz": {"r²SCAN": 429, "LAK": 345, "HSE06": 428}, "principal_values_MHz": {"r²SCAN": [415, 417, 453], "LAK": [331, 333, 372], "HSE06": [413, 415, 456]}}, {"nucleus": "¹¹⁵In of atom 2", "neighbours": "O at 2.12, 2.20, 2.22, 2.25, 2.28 and 2.33 Å; nearest metal Zn at 3.15 Å", "from_the_defect_Å": 4.9, "in_the_perfect_film": "O at 2.11, 2.18, 2.20, 2.28, 2.29 and 2.40 Å; nearest metal Zn at 3.11 Å", "moved_from_there_Å": 0.05, "spin_in_s,_p_and_d": {"r²SCAN": "0.005 0.001 0.000", "LAK": "0.004 0.001 0.000", "HSE06": "0.005 0.001 0.000"}, "isotropic_coupling_MHz": {"r²SCAN": 150, "LAK": 117, "HSE06": 131}, "principal_values_MHz": {"r²SCAN": [149, 149, 153], "LAK": [116, 116, 120], "HSE06": [129, 129, 133]}}, {"nucleus": "¹¹⁵In of atom 17", "neighbours": "O at 2.11, 2.11, 2.13, 2.21, 2.24 and 2.39 Å; nearest metal Ga at 2.87 Å", "from_the_defect_Å": 4.83, "in_the_perfect_film": "O at 2.10, 2.12, 2.14, 2.19, 2.21 and 2.47 Å; nearest metal Ga at 2.93 Å", "moved_from_there_Å": 0.13, "spin_in_s,_p_and_d": {"r²SCAN": "0.004 0.000 0.000", "LAK": "0.003 0.001 0.000", "HSE06": "0.003 0.001 0.000"}, "isotropic_coupling_MHz": {"r²SCAN": 113, "LAK": 88, "HSE06": 93}, "principal_values_MHz": {"r²SCAN": [112, 112, 114], "LAK": [87, 87, 90], "HSE06": [92, 92, 95]}}], "ESR_pattern's_standard_deviation_mT": {"whole": {"r²SCAN": 322.4, "LAK": 321.3, "HSE06": 352.1}, "without_the_nucleus_that_adds_most": {"r²SCAN": 53.3, "LAK": 42.0, "HSE06": 50.0}}, "run_times": ["r²SCAN single point with spin, and hyperfine couplings, in VASP (173 atoms): 2,522 s on 16 vCPUs (AMD EPYC).", "LAK single point with spin, and hyperfine couplings, in VASP (173 atoms): 2,967 s on 16 vCPUs (AMD EPYC).", "HSE06 single point with spin, and hyperfine couplings, in VASP (173 atoms): 4,786 s on 32 vCPUs (AMD EPYC)."]}